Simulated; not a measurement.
{"formula": "RhBi", "space_group": "P6_3/mmc", "property": "phonon-limited electrical resistivity", "method": {"name": "An attempt at harmonic phonons and their coupling to the electrons by linear response in r²SCAN, without spin–orbit coupling, and then at the Boltzmann equation, whose result our own script scales to the converged plasma energy", "program": "dft", "known_error": "In our tests, several metals that have been made had an imaginary phonon in PBEsol, and of the 48 that didn't, three had one in r²SCAN."}, "notes": ["The DFT code relaxed the crystal again in r²SCAN, where its volume is the same. Linear response gave its harmonic phonons and their coupling to the electrons, on a mesh that stands for a supercell 11 Å wide. The electrons' smearing of 0.4 eV, with which the phonons were calculated, can hide a weak charge-density wave. For the sums over the Fermi surface, the phonons and their coupling were interpolated onto a much denser mesh.", "Spin–orbit coupling is left out, which may matter with Bi."], "caution": "Some of these results are doubtful; see the notes after them.", "values": {"resistivity_300K_microohm_cm": null}, "structure": {"cell": {"a": 4.13, "c": 5.691}, "sites": [["Rh", "2a", 0, 0, 0], ["Bi", "2c", "1/3", "2/3", 0.25]], "relaxed_in": "r²SCAN", "starting_structure": "a measured one from the Crystallography Open Database"}, "ground_state": {"method": "r²SCAN", "program": "dft", "energy_above_hull_meV_per_atom": 0, "magnetic_order": "none"}, "notes_on_the_results": {"notes": ["No value is given. In r²SCAN it has an imaginary harmonic phonon, of 1.0i meV at q = (0.5, 0, 0) in the reciprocal axes of the cell that is given, which is small enough to be an error of the meshes or the functional. In that phonon, Rh has 56% of the atoms' mean square displacement and Bi 44%. That displacement is 53% in the plane of a and b and 47% along c. Of the mean square motion between Rh and its nearest neighbours (Bi and Rh), 1% is along the bonds and the rest across them. There were 3 runs, in which the phonons' mesh, the k-points and the Fermi surface's mesh stood for supercells of the following widths. At 11, 34 and 91 Å, some phonons came out imaginary between the calculated wavevectors, and λ was 0.82. At 17, 33 and 99 Å, a calculated phonon was imaginary, at 1.4i meV. At 17, 50 and 99 Å, a calculated phonon was imaginary, at 1.0i meV. The last run that gave numbers is the one at 11, 34 and 91 Å.", "The run's numbers follow all the same. They may be far off.", "By the Boltzmann equation, phonons give a perfect crystal 24.1 μΩ cm at 300 K, as the inverse of its mean conductivity. It is 21.3 in the plane of a and b, and 33.0 along c.", "Carriers, in r²SCAN: a plasma energy of 6.44 eV, 0.59 states per eV per atom at the Fermi level, and a root mean square speed of 0.75 × 10⁶ m/s. The plasma energy is a root mean square over directions. It is 6.82 in the plane of a and b, and 5.60 along c.", "Scattering: λ = 0.82, and λ_tr = 0.88 with each collision counted by how much it turns the current. Half of λ_tr comes from phonons under 7.2 meV. The lifetime, by Drude's formula, is 4.89 fs.", "In μΩ cm, the resistivity is 1207 λ_tr over the square of the plasma energy in eV, times 0.99 for how fully 300 K excites the phonons, and times 0.96 for the rest: the current favours the states that scatter least, and the bands change within kT of the Fermi level. With only the temperature and the phonons' excitation changed, as in Ziman's formula, it rises by 0.342% per K at 300 K, and falls to 5.2 μΩ cm at 77 K, where that formula errs high. Half of the resistivity at 77 K comes from phonons under 6.3 meV.", "The mean free path, weighted by the current, is 4.36 nm. A square wire 8 nm wide along the best of three directions at right angles would have 32.2 μΩ cm, if its walls scatter every electron diffusely. Wires in other directions may differ: in our two tests on cubic metals, they gave up to 7% more in NiAl, and about twice as much in ReO₃.", "By Drude's formula, the resistivity is scaled from the plasma energy on the Fermi surface's mesh to the converged one. The mean free path isn't scaled, and its change with the mesh isn't given. With an eighth of the points on the mesh for the Fermi surface, the resistivity comes out within 1%, and the wire's differs by 2%. The full mesh's density of states is within 3% of the converged one. These numbers are from the run at 11, 34 and 91 Å. At q = (0.5, 0, 0.5) in the reciprocal axes of the cell that is given, where a distortion would double the primitive cell, the phonons are merely interpolated, so an instability there could be missed. The usual correction of the interpolated phonons, from the Fermi surface's mesh, couldn't be had, so they are interpolated plainly, which can put λ a fifth or more off."]}, "run_times": {"this_property": ["r²SCAN single point (4 atoms, 144 k-points): 6 s on 4 vCPUs (AMD EPYC).", "r²SCAN relaxation (4 atoms, 567 k-points, 3 steps): 9 s on 4 vCPUs (AMD EPYC).", "r²SCAN relaxation (4 atoms, 3,072 k-points, 2 steps): 9 s on 16 vCPUs (AMD EPYC).", "r²SCAN DFPT electron–phonon coupling with its ground state, Boltzmann resistivity and Eliashberg equations (4 atoms, 486 k-points, 18-point q-mesh, 9,216-point fine k- and q-mesh): 17 min on 16 vCPUs (AMD EPYC).", "r²SCAN DFPT electron–phonon coupling with its ground state, Boltzmann resistivity and Eliashberg equations, stopped early after an imaginary phonon, 2 runs (4 atoms, 48-point q-mesh): 15 min (384 k-points) and 37 min (1,296 k-points) on 60 vCPUs (Intel Xeon).", "Together these used 57 vCPU-hours."]}}